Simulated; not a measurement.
{"formula": "SrPdGe2Si", "space_group": "I4mm", "property": "Bader charges", "method": {"name": "r²SCAN, with Bader's analysis of the density", "program": "our DFT code", "known_error": "In our tests on over 100 crystals, our DFT code's and VASP's mean charges of an element differed by 0.01 e in the median, and by about 0.3 e at most, in perchlorates, where our DFT code's match a calculation with all the electrons."}, "notes": ["A Bader charge is not an oxidation state: in a salt it's usually smaller, and in an alloy it also counts how the atoms share the space.", "Our own script averages the atoms' charges, and gives any maximum of the density on a bond between two like atoms of a non-metal or metalloid to those atoms.", "Electrons between the atoms, as in an electride, count as an atom's unless the density has a maximum there."], "values": {"mean_charges_e": {"Sr": 1.4, "Pd": -0.85, "Ge": -0.17, "Si": -0.2}, "mean_basin_volumes_Å3": {"Sr": 18.1, "Pd": 21.8, "Ge": 19.9, "Si": 19.8}}, "structure": {"cell": {"a": 4.436, "c": 10.106}, "sites": [["Sr", "2a", 0, 0, 0], ["Pd", "2a", 0, 0, 0.3657], ["Ge", "4b", 0, 0.5, 0.245], ["Si", "2a", 0, 0, 0.6043]], "relaxed_in": "r²SCAN", "starting_structure": "a calculated one from the Open Quantum Materials Database"}, "ground_state": {"method": "r²SCAN", "program": "our DFT code", "energy_above_hull_meV_per_atom": 13, "magnetic_order": "none"}, "run_times": {"this_property": ["Our DFT code, r²SCAN single point with Bader charges (5 atoms, 864 k-points): 21 s on 4 vCPUs (AMD EPYC)."]}}